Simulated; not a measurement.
{"formula": "HoB2C2", "space_group": "P4/mbm", "property": "phonon-limited electrical resistivity", "method": {"name": "Harmonic phonons and their coupling to the electrons by linear response in r²SCAN, without spin–orbit coupling, and then the Boltzmann equation, whose result our own script scales to the converged plasma energy", "program": "our DFT code", "known_error": "In our tests it gave 0.35 to 1.6 times the measured resistivities of 37 compounds, and typically 0.85 times, but no crystal in those tests has 4f moments."}, "notes": ["The mesh of phonons stands for a supercell 13 Å wide. The electrons' smearing of 0.4 eV, with which the phonons were calculated, can hide a weak charge-density wave. For the sums over the Fermi surface, the phonons and their coupling were interpolated onto a much denser mesh.", "The resistivity that is given without an axis is the inverse of the conductivity's mean over directions, the mean free path is a mean too, and the plasma energy a root mean square.", "The mean free path isn't scaled to the converged plasma energy, and its convergence with the mesh for the Fermi surface wasn't checked. With an eighth of the points on the mesh for the Fermi surface, the resistivity comes out within 1%, and the wire's differs by under 1%. The full mesh's density of states is within 3% of the converged one. The phonons' own mesh wasn't refined.", "The 4f moments of Ho, which would scatter the carriers too, are left out.", "In our tests on 20 superconductors, λ in r²SCAN was typically 1.5 times the value inferred from experiment.", "The remaining notes are on the crystal's structure and ground state.", "Ho is calculated as trivalent, with its 4f electrons held in the core, so their moment and levels are left out. Its PAW file is pslibrary's, regenerated with an added f projector that was set by agreement with VASP."], "structure": {"cell": {"a": 5.324, "c": 3.531}, "sites": [["Ho", "2a", 0, 0, 0], ["B", "4h", 0.1362, 0.6362, 0.5], ["C", "4h", 0.3377, 0.8377, 0.5]], "relaxed_in": "r²SCAN", "starting_structure": "a measured one from the Crystallography Open Database"}, "values": {"resistivity_300K_microohm_cm": 17, "resistivity_by_axis_300K_microohm_cm": {"a": 17, "c": 17}, "resistivity_rise_300K_percent_per_K": 0.47, "resistivity_77K_microohm_cm": 1.4, "resistivity_of_8nm_wire_along_best_of_three_axes_300K_microohm_cm": 34, "current_weighted_mean_free_path_300K_nm": 9.9, "drude_lifetime_300K_fs": 10, "electronic_thermal_conductivity_by_wiedemann_franz_300K_W_per_m_K": 43, "plasma_energy_eV": 5.3, "plasma_energy_by_axis_eV": {"a": 5.3, "c": 5.4}, "root_mean_square_fermi_speed_1e6_m_per_s": 0.8, "states_of_both_spins_at_fermi_level_per_eV_per_atom": 0.17, "electron_phonon_coupling_lambda": 0.51, "transport_electron_phonon_coupling": 0.54, "phonon_energy_below_which_half_of_the_transport_coupling_lies_meV": 36, "phonon_energy_below_which_half_of_the_resistivity_at_77K_lies_meV": 14}, "ground_state": {"method": "r²SCAN", "program": "our DFT code", "energy_above_hull_meV_per_atom": 0, "magnetic_order_without_4f_moments": "none"}, "notes_on_the_results": {"notes": ["In μΩ cm, the resistivity is 1207 times the transport coupling, λ_tr, over the square of the plasma energy in eV, times 0.76 for how fully 300 K excites the phonons, and times 0.97 for the rest: the current favours the states that scatter least, and the bands change within kT of the Fermi level. The rise with temperature and the value at 77 K are by Ziman's formula, which at 77 K lay 10 to 80% above the full Boltzmann equation in our tests.", "The wire is a square one along c, the best of three directions at right angles, whose walls scatter every electron diffusely. Wires in other directions may differ: in our two tests on cubic metals, they gave up to 7% more in NiAl, and about twice as much in ReO₃."]}, "run_times": {"this_property": ["Our DFT code, r²SCAN single point, 2 runs (10 atoms): 3 s (90 k-points) and 10 s (882 k-points) on 4 vCPUs.", "Our DFT code, r²SCAN relaxation (10 atoms, 350 k-points, 5 steps): 7 s on 4 vCPUs (AMD EPYC).", "Our DFT code, r²SCAN DFPT electron–phonon coupling with its ground state, Boltzmann resistivity and Eliashberg equations (10 atoms, 432 k-points, 16-point q-mesh, 5,488-point fine k- and q-mesh): 11 min on 60 vCPUs (Intel Xeon).", "Together these used 11 vCPU-hours."]}}